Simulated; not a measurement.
{"title": "Selective deposition: binding and first reactions of H₂ [hydrogen] on bare RuO₂(110)", "notation": "A star marks what is bound to the surface.", "series": [{"series": "Selective deposition: H₂ [hydrogen] on each surface", "what_changes": "the surface"}, {"series": "Selective deposition: each co-reactant on bare RuO₂(110)", "what_changes": "the co-reactant"}], "method": {"slab": "The slab was cut from the bulk crystal, with 3 trilayers. The lowest is held at the bulk's places. For this record DFT relaxed all but the 36 held atoms of the slab's 108 (Ru₃₆O₇₂), in a periodic cell of 11.25 by 11.25 Å at 112° (1.18 nm²) that is 25 Å high.", "dft": "Plane-wave PAW DFT, with a cutoff of 540 eV (around which the plane waves fade out), a 3×3 mesh of k-points centred on Γ, Gaussian smearing of 0.2 eV and a dipole correction. Each gas is one molecule in a box, at the same cutoff. Structures were converged on r²SCAN+rVV10's own forces, to 0.03 eV/Å unless a doubt says otherwise, by our optimiser, in which a learned potential only chooses the next point. Each energy is then a single point with a search for lower electronic states, magnetic ones included. That search keeps the slab's magnetic order.", "search_for_poses": "Poses of the whole molecule were proposed by the learned potential PET-MAD-S 1.6.0 and another learned potential, from 208 starts and by brief heating. DFT relaxed 3 of the lowest. The bound state is the lowest that stayed whole, of those and of the reactions' own starts, and a lower one may exist.", "search_for_reactions": "The sorts of reaction were chosen by rule, from the molecule's groups and the face's sites. Each was searched with the potential PET-MAD (PET-MAD-S 1.6, learned from r²SCAN without spin), with D3(BJ) added, from many docked starts at a few sites of each kind and from the lowest poses, by climbing from half-made bonds and by driving them. DFT followed the likeliest paths of the likeliest sorts, going by their tops and by how firmly their products are held. A product is its own path's, and a lower one may lie at another site. A saddle has a negative curvature in DFT, and was followed down on both sides. No barrier was searched for between the gas, the bound state and a path's own start. A lower path, or another reaction altogether, may exist.", "warnings": "The optimiser's points go through the program's interface for dynamics, which can warn of a trajectory's energy whenever the search jumps to an unrelated structure. A real change of electronic state at a given structure shows against its single point, and is then listed as a doubt.", "states": "All of these are r²SCAN+rVV10's, unless a key names another method. An atom's number is its place in the cell, and a bonded neighbour is any atom within about 1.3 times the sum of the covalent radii, which at a saddle can be a mere contact. Energies count from the surface before the step, with any arriving gas far away. An imaginary wavenumber is from DFT's curvature along a direction that the optimiser's model gave, so its size is a lower limit. Atoms' moments are Hirshfeld's. Where a molecule has no bound empty level, its LUMO is a state of its box. A d band's centre is taken from 10 eV below the Fermi level to 5 eV above. The dipole is the whole cell's, and is positive where its positive end is on top. Lists of vibrations hold the other atoms still, and so can give a smaller imaginary one. Positions are those of the molecule and the atoms that hold it, with the vacuum along +z."}, "known_errors": ["This method's transition states missed our check against measurements: r²SCAN+rVV10 put 18 of 19, mostly of small molecules on silicon and metals, lower against the gas than experiments do, and was off by 0.38 eV on average (76% of their mean size, or 3.7 decades in a rate at 250 °C), and rev-vdW-DF2 by 0.30 eV (59%). A second check judged r²SCAN+rVV10's mean errors by pass marks that we fixed beforehand. Its measurements are mostly of small molecules, and its desorptions mostly of weakly bound ones, near 200 K. The 55 free-energy barriers to desorption from metals were 22% off, mostly too high, which passes, but is no better than guessing one value for all (rev-vdW-DF2 was 30% off, mostly too low, and misses). Without Au and Ag r²SCAN+rVV10's error is 32%, which would miss. The 31 on bare oxides and graphite were 18% off, which passes (rev-vdW-DF2 was 29% off, and misses). The 20 prefactors of desorption were 1.5 decades off, mostly too high, which only just passes, but is no better than guessing one value for all. The 16 free-energy barriers to a first reaction on metals were 26% off, mostly too low, which misses (rev-vdW-DF2 was 26% off, mostly too low, and misses). The 14 free-energy barriers to a layer's decomposition on metals were 51% off, mostly too high, which misses, and is no better than guessing one value for all (rev-vdW-DF2 was 50% off, and misses). The worst was four times too high, in a perfect layer that left its fragments no free site, and 3 more layers gave no value. The 10 chances that a precursor reacts at a collision were 4.2 decades off, too high in 8, which misses, and is no better than guessing one value for all (rev-vdW-DF2 was 4.0 decades off, too high in 8, and misses). About half of those references are our estimates from the dose that saturates a face, whereas the calculation is for its best site. The 12 chances that H₂ or CH₄ reacts at a collision with a metal were 1.6 decades off, too high in 12, which passes (rev-vdW-DF2 was 1.0 decades off, too high in 10, and passes). The 43 full layers' densities were 27% off, which misses. On metals the outcome was right for 42 of 43 molecules that react on heating, and 18 of 27 that leave whole, which misses. Another 5 of its slowest cases hadn't ended. No rate was checked for a precursor of Mo, Ru or Hf, on a native oxide, or for any precursor on a layer.", "In r²SCAN+rVV10, 39 bound states moved by 0.02 eV on average (1% of the binding), and by 0.2 eV at most. The tops of 34 fastest reactions moved by 0.11 eV (11% of the barrier): four were lower by 0.1 to 0.5 eV, and three were higher, the worst by 0.8 and 1.2 eV. Once a slower reaction's top fell by 0.5 eV, which made it the fastest. Both searches share their potentials and their rules for sites, so they can miss the same path.", "Outside the rates, energies are electronic ones, extrapolated to no smearing, with no zero-point, thermal or entropy terms and no spin–orbit coupling. They hold for this slab and coverage, and the slab's size wasn't varied for this case.", "The face is one ideal slab, without steps, defects or impurities other than any that its description names, and it carries one such molecule in each cell.", "These are calculated steps on ideal slabs, and no forecast of whether or where a film grows, even where the methods agree. A rule that we built on such steps called 22 of 50 published cases of selective deposition rightly (44%), where always saying “no selectivity” gets 25."], "binding": {"value": {"quantity": "adsorption energy, which is negative where it binds. With its sign turned it's the barrier to desorption, if none lies in the way of adsorption", "eV": {"r²SCAN+rVV10": -0.49, "optB88-vdW": -0.48, "rev-vdW-DF2": -0.5, "RPBE": -0.17}}, "relaxed_poses_above_the_lowest_in_r²SCAN+rVV10_eV": "0.00, 0.00, 0.00. These are the relaxations' own energies, before any search for a lower magnetic state.", "held_by": "no bond or hydrogen bond, going by distances", "shortest_distances_Å": {"its H to the face's Ru": 1.93}, "its_most_stretched_bond": "H–H, by 6%", "states": {"the surface alone": {"bonded_neighbours_Å": {"Ru84": "O72 1.85, O97 1.97, O98 1.97, O96 1.97, O95 1.97"}, "bader_charges_e": {"Ru84": 1.74}, "moments_muB": {"cell": 10.12, "Ru84": -0.88}, "work_function_eV": 5.67, "d_band_centres_from_the_fermi_level_eV": {"Ru84": -1.42}, "cell's_moment_by_method_muB": {"r²SCAN+rVV10": 10.1, "rev-vdW-DF2": 6.4, "optB88-vdW": 6.9, "RPBE": 7.6}, "dipole_e_Å": 0.07}, "the free molecule": {"bonded_neighbours_Å": {"H109": "H110 0.74", "H110": "H109 0.74"}, "bader_charges_e": {"H109": 0.0, "H110": 0.0}, "homo_lumo_gap_eV": {"r²SCAN+rVV10": 10.91}}, "the bound molecule": {"bonded_neighbours_Å": {"Ru84": "O72 1.91, O95 1.99, O96 1.99, O98 1.99, O97 1.99, H110 1.93, H109 1.93", "H109": "H110 0.79, Ru84 1.93", "H110": "H109 0.79, Ru84 1.93"}, "bader_charges_e": {"Ru84": 1.65, "H109": 0.03, "H110": 0.03, "sum over the atoms from the gas": 0.06}, "moments_muB": {"cell": 10.35, "Ru84": -0.56, "H109": 0.0, "H110": 0.0}, "work_function_eV": 5.52, "dipole_e_Å": 0.18}}, "vibrations": {"method": "r²SCAN+rVV10, harmonic, with imaginary wavenumbers written as negative", "moving_atoms": "H2", "zero_point_energy_less_the_reactants_eV": 0.15, "wavenumbers_per_cm": [3729, 1295, 687, 487, 338, 319]}, "positions_Å": "O72 2.75 9.58 11.59; Ru84 2.75 9.58 13.50; O95 2.12 11.47 13.58; O96 4.73 9.70 13.58; O97 0.76 9.47 13.58; O98 3.37 7.70 13.58; H109 2.97 9.91 15.38; H110 2.53 9.26 15.38"}, "notes_on_the_binding": ["In optB88-vdW the atoms' moments differ much from r²SCAN+rVV10's in the surface alone and the bound molecule.", "In rev-vdW-DF2 the atoms' moments differ much from r²SCAN+rVV10's in the surface alone and the bound molecule.", "In RPBE the atoms' moments differ much from r²SCAN+rVV10's in the surface alone and the bound molecule."], "reactions": [{"sort": "scission of its H–H bond", "equation": "H₂ → H* + H*", "reacting_bonds": {"where_the_path's_search_began": "with the molecule's H brought to an O atom bonded to two Ru, and its H to a Ru atom bonded to five O", "bonds_to_form": ["H109–O106"], "bonds_to_break": ["H110–H109"], "pairs_that_the_search_drew_together": ["H110–Ru82"]}, "outcome": "One saddle was found on the path.", "values": [{"quantity": "barrier, from the bound molecule to the highest saddle", "eV": {"r²SCAN+rVV10": 0.37, "optB88-vdW": 0.38, "rev-vdW-DF2": 0.34, "RPBE": 0.39}, "agreement": "The slab's 3 methods with dispersion span 0.04 eV, or 11% of r²SCAN+rVV10's value."}, {"quantity": "energy of the highest saddle, from the reactants apart", "eV": {"r²SCAN+rVV10": -0.12, "optB88-vdW": -0.11, "rev-vdW-DF2": -0.16, "RPBE": 0.22}}, {"quantity": "reaction energy with all the products on the surface, from the reactants apart", "eV": {"r²SCAN+rVV10": -1.1, "optB88-vdW": -0.93, "rev-vdW-DF2": -0.95, "RPBE": -0.66}}], "notes": ["In optB88-vdW the atoms' moments differ much from r²SCAN+rVV10's in the surface before the step, the path's start, the saddle and the path's end.", "In rev-vdW-DF2 the atoms' moments differ much from r²SCAN+rVV10's in the surface before the step, the path's start, the saddle and the path's end.", "In RPBE the atoms' moments differ much from r²SCAN+rVV10's in the surface before the step, the path's start, the saddle and the path's end."], "states": [{"state": "the path's start", "is": "a minimum", "energy_eV": -0.5, "lengths_Å": {"H109–O106": 2.79, "H110–H109": 0.79, "H110–Ru82": 1.93}, "bonded_neighbours_Å": {"Ru82": "O70 1.91, O99 1.99, O102 1.99, O92 1.99, O94 1.99, H109 1.93, H110 1.93", "O106": "Ru86 1.91, Ru88 1.91", "H109": "H110 0.79, Ru82 1.93", "H110": "H109 0.79, Ru82 1.93"}, "bader_charges_e": {"Ru82": 1.65, "O106": -0.83, "H109": 0.03, "H110": 0.03, "sum over the atoms from the gas": 0.06}, "moments_muB": {"cell": 10.35, "Ru82": -0.56, "O106": 0.4, "H109": 0.0, "H110": 0.0}, "work_function_eV": 5.52, "dipole_e_Å": 0.18, "other_bonds_since_the_reactants": "Ru82–H109 formed"}, {"state": "the saddle", "is": "a saddle", "energy_eV": -0.12, "lengths_Å": {"H109–O106": 1.47, "H110–H109": 0.91, "H110–Ru82": 1.83}, "angles_deg": {"H110–H109–O106": 180}, "imaginary_wavenumber_per_cm": 953, "bonded_neighbours_Å": {"Ru82": "H110 1.83, O70 1.93, O94 1.98, O92 1.98, O102 2.00, O99 2.00", "O106": "Ru88 1.97, Ru86 1.97", "H109": "H110 0.91", "H110": "H109 0.91, Ru82 1.83"}, "bader_charges_e": {"Ru82": 1.68, "O106": -0.91, "H109": 0.33, "H110": -0.25, "sum over the atoms from the gas": 0.09}, "moments_muB": {"cell": 9.83, "Ru82": -0.82, "O106": 0.23, "H109": 0.0, "H110": 0.0}, "work_function_eV": 5.69, "dipole_e_Å": 0.07}, {"state": "the path's end", "is": "a minimum", "energy_eV": -1.1, "lengths_Å": {"H109–O106": 0.97, "H110–H109": 2.48, "H110–Ru82": 1.62}, "bonded_neighbours_Å": {"Ru82": "H110 1.62, O102 1.97, O99 1.97, O94 1.98, O92 1.98, O70 2.05", "O106": "H109 0.97, Ru88 2.06, Ru86 2.06", "H109": "O106 0.97", "H110": "Ru82 1.62"}, "bader_charges_e": {"Ru82": 1.68, "O106": -1.09, "H109": 0.59, "H110": -0.21, "sum over the atoms from the gas": 0.38}, "moments_muB": {"cell": 9.23, "Ru82": -1.21, "O106": 0.06, "H109": 0.0, "H110": 0.0}, "work_function_eV": 5.56, "dipole_e_Å": 0.15}], "vibrations_at_its_top": {"method": "r²SCAN+rVV10, harmonic, with imaginary wavenumbers written as negative", "moving_atoms": "H2O", "zero_point_energy_less_the_reactants_eV": 0.11, "wavenumbers_per_cm": [2053, 1455, 1167, 898, 661, 494, 421, 298, -947]}, "positions_Å": {"the saddle": "O70 1.75 2.58 11.58; Ru82 1.83 2.69 13.51; Ru86 2.26 6.12 13.63; Ru88 4.85 4.36 13.63; O92 1.16 4.55 13.47; O94 3.80 2.76 13.47; O99 2.43 0.79 13.66; O102 -0.16 2.55 13.66; O106 3.40 5.02 14.80; H109 2.60 3.83 15.10; H110 2.10 3.09 15.28", "the path's end": "O70 1.77 2.61 11.56; Ru82 1.78 2.62 13.62; Ru86 2.22 6.12 13.60; Ru88 4.87 4.33 13.60; O92 1.18 4.51 13.62; O94 3.75 2.76 13.62; O99 2.38 0.75 13.66; O102 -0.18 2.49 13.66; O106 3.56 5.25 14.90; H109 3.19 4.70 15.60; H110 1.81 2.67 15.24"}}], "rates": {"about": "Rates are by transition-state theory, from each named method's energies on r²SCAN+rVV10's structures, with a value for each temperature. The spread is the range of the methods' logarithms. rev-vdW-DF2 and optB88-vdW are close kin, so their agreement shows little. Gases are ideal, with their translation, rigid rotation, symmetry number and spin. Calculated vibrations are r²SCAN+rVV10's harmonic ones, of the whole molecule and of the surface's light atoms that it engages. A small imaginary one counts as real, and any under 50 cm⁻¹ is raised to that. Every site is taken to cover 0.2 nm², to match the calculated one, to ignore its neighbours and to trap each molecule that strikes it while it's empty. Desorption follows from that by detailed balance. “At once” marks a constant over kT/h, about 10¹³ s⁻¹, where this theory fails and no spread is given. A reaction's rate is how fast an unreacted site is converted for good, if that were its only reaction. A product can fall back until its by-product leaves, or until a further step uses it up, which is assumed to take a second. Only the time that a site spends unreacted is counted, so a rate can exceed that step's. The rate includes the wait for a molecule, so it can't exceed the collisions, and methods that all reach that limit may still differ on the barrier. Tunnelling, other conformers and a weakly bound molecule's free gliding are left out, so the spread isn't the whole error. These are single steps on an ideal face, and not rates of growth.", "celsius": [150, 250, 350, 450], "gas_pressure_Pa": 10, "log10_collisions_with_a_site_per_second": [5.3, 5.2, 5.2, 5.1], "the_whole_molecule": {"vibrations": "calculated", "entropy_of_adsorption_J_per_mol_K_at_250_C_and_1_bar": -116, "desorption": {"log10_prefactor_per_second_at_250_C": 15.1, "arrhenius_activation_energy_eV_at_250_C": {"r²SCAN+rVV10": 0.38, "rev-vdW-DF2": 0.38, "optB88-vdW": 0.37}, "log10_rate_constant_per_second": {"r²SCAN+rVV10": [10.6, 11.4, 12.0, 12.4], "rev-vdW-DF2": [10.5, 11.4, 11.9, 12.4], "optB88-vdW": [10.6, 11.5, 12.0, 12.4], "spread": [0.1, 0.1, 0.1, 0.0]}}, "log10_share_of_sites_taken_if_it_did_not_react": {"r²SCAN+rVV10": [-5.3, -6.2, -6.8, -7.3], "rev-vdW-DF2": [-5.2, -6.1, -6.8, -7.2], "optB88-vdW": [-5.4, -6.3, -6.9, -7.3], "spread": [0.2, 0.2, 0.1, 0.1]}}, "reactions": [{"equation": "H₂ → H* + H*", "note": "By r²SCAN+rVV10 at 150 °C its product mostly falls back, so its rate rests on the assumed further step, and would be higher if that is quicker.", "vibrations": "calculated", "over_its_transition_state_from_the_bound_molecule": {"log10_prefactor_per_second_at_250_C": 12.4, "arrhenius_activation_energy_eV_at_250_C": {"r²SCAN+rVV10": 0.31, "rev-vdW-DF2": 0.28, "optB88-vdW": 0.32}, "log10_rate_constant_per_second": {"r²SCAN+rVV10": [8.7, 9.4, 9.9, 10.2], "rev-vdW-DF2": [9.0, 9.7, 10.1, 10.4], "optB88-vdW": [8.6, 9.4, 9.8, 10.2], "spread": [0.4, 0.3, 0.3, 0.2]}}, "log10_reverse_rate_constant_per_second": {"r²SCAN+rVV10": [2.5, 4.5, 5.8, 6.8], "rev-vdW-DF2": [4.8, 6.3, 7.3, 8.1], "optB88-vdW": [4.4, 6.0, 7.1, 7.9], "spread": [2.3, 1.8, 1.5, 1.3]}, "log10_rate_of_first_reaching_its_product_per_site_per_second": {"r²SCAN+rVV10": [3.4, 3.2, 3.1, 3.0], "rev-vdW-DF2": [3.8, 3.5, 3.4, 3.2], "optB88-vdW": [3.3, 3.1, 3.0, 2.9], "spread": [0.5, 0.4, 0.4, 0.3]}, "log10_rate_per_site_per_second": {"r²SCAN+rVV10": [0.8, -1.3, -2.8, -3.8], "rev-vdW-DF2": [-0.9, -2.7, -4.0, -4.9], "optB88-vdW": [-1.1, -2.9, -4.1, -5.0], "spread": [1.9, 1.6, 1.3, 1.2]}}]}, "notes_on_the_results": {"doubts": ["This slab's lowest state is magnetic in r²SCAN+rVV10, and more weakly so in RPBE, which wasn't checked against a measurement."]}, "run_times": ["placing of the adsorbate's starts, by geometry alone: 2 s on 4 vCPUs (Intel Xeon).", "relaxations with a learned potential, and not DFT, 2 runs (110 atoms): 2 to 14 s each on one shared H100.", "anneals by molecular dynamics, and relaxations with a learned potential, and not DFT, 2 runs (110 atoms): 41 to 50 s each on one shared H100.", "search for poses with the learned potential PET-MAD-S 1.6.0 and D3 (110 atoms): 611 s on 16 vCPUs (AMD EPYC).", "r²SCAN+rVV10 relaxation, with the learned potential PET-MAD choosing the steps, 4 runs (108 to 110 atoms): 558 to 907 s each on 32 vCPUs (AMD EPYC).", "r²SCAN+rVV10 single point, with a search for lower electronic states, 5 runs (108 to 110 atoms): 318 to 1,479 s each on 32 vCPUs (AMD EPYC, Intel Xeon).", "r²SCAN+rVV10 relaxation of a molecule in the DFT code, with the learned potential PET-MAD choosing the steps (2 atoms): 13 s on 8 vCPUs (AMD EPYC).", "r²SCAN+rVV10 single point of a molecule in the DFT code, with a search for lower electronic states (2 atoms): 18 s on 8 vCPUs (AMD EPYC).", "search for the step's paths with the learned potential PET-MAD and D3(BJ) (110 atoms): 1,004 s on 16 vCPUs (Intel Xeon).", "r²SCAN+rVV10 search for saddles and their ends in the DFT code, with the learned potential PET-MAD choosing the steps (110 atoms): 6,171 s on 32 vCPUs (Intel Xeon).", "rev-vdW-DF2 single point of a molecule in the DFT code, with a search for lower electronic states (2 atoms): 10 s on 8 vCPUs (AMD EPYC).", "optB88-vdW single point of a molecule in the DFT code, with a search for lower electronic states (2 atoms): 10 s on 8 vCPUs (AMD EPYC).", "RPBE single point of a molecule in the DFT code, with a search for lower electronic states (2 atoms): 6 s on 8 vCPUs (AMD EPYC).", "rev-vdW-DF2 single point, with a search for lower electronic states, 2 runs (108 to 110 atoms): 258 to 1,113 s each on 32 vCPUs (AMD EPYC).", "optB88-vdW single point, with a search for lower electronic states, 2 runs (108 to 110 atoms): 186 to 252 s each on 32 vCPUs (AMD EPYC, Intel Xeon).", "RPBE single point, with a search for lower electronic states, 2 runs (108 to 110 atoms): 155 to 265 s each on 32 vCPUs (AMD EPYC).", "rev-vdW-DF2 single points on 3 structures in the DFT code, with a search for lower electronic states (110 atoms): 3,355 s on 32 vCPUs (AMD EPYC).", "optB88-vdW single points on 3 structures in the DFT code, with a search for lower electronic states (110 atoms): 1,555 s on 32 vCPUs (Intel Xeon).", "RPBE single points on 3 structures in the DFT code, with a search for lower electronic states (110 atoms): 741 s on 32 vCPUs (AMD EPYC).", "r²SCAN+rVV10 force constants by finite differences in the DFT code, 4 runs (108 to 110 atoms): 882 to 1,668 s each on 32 vCPUs (AMD EPYC).", "r²SCAN+rVV10 force constants by finite differences in the DFT code (2 atoms): 25 s on 8 vCPUs (AMD EPYC)."]}